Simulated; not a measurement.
{"formula": "Er3CuSnS7", "space_group": "P6_3", "property": "point defect", "of": {"defect": "Cu vacancy"}, "method": {"name": "DD-RSH-CAM supercell at one k-point, with the atoms held where r²SCAN left them after a search in PBEsol, and corrected for its size", "program": "VASP 6.6.1, with our DFT code for the band gap and the permittivities, and pydefect 0.10.1 for the correction"}, "notes": ["Charges from +1 to −1 were calculated, in a supercell of 48 atoms whose images lie 9.6 Å apart. There, at one mean-value k-point, away from Γ, VASP relaxed ten defect structures with PBEsol, and then, with r²SCAN, the best at each charge that the defect held. A relaxation stops, often at its first step in the second functional, once it is predicted to gain under 4 meV more in the first or 8 meV in the second, and that gain is counted. One that runs out of steps may have up to 50 meV left. The size correction (after Kumagai and Oba) uses a static permittivity of 14.8 to 16.1 by axis.", "The remaining notes are on the crystal's structure and ground state.", "Er is calculated as trivalent, with its 4f electrons held in the core, so their moment and levels are left out. Its PAW file is pslibrary's, regenerated with an added f projector that was set by agreement with VASP.", "r²SCAN puts Cu's and Ag's filled d levels too high, so such a compound's gap is typically 0.6 to 1.1 eV too narrow, and can close.", "The ground state's values with spin–orbit coupling are our DFT code's without it, plus the changes that VASP finds in r²SCAN, since our DFT code can't add it with our PAW files that hold 4f electrons in the core."], "structure": {"cell": {"a": 9.634, "c": 6.234}, "sites": [["Er", "6c", 0.1553, 0.3604, 0], ["Cu", "2a", 0, 0, 0.1217], ["Sn", "2b", "1/3", "2/3", 0.4358], ["S", "2b", "1/3", "2/3", 0.8182], ["S", "6c", 0.0817, 0.5592, 0.2521], ["S", "6c", 0.1191, 0.2628, 0.5859]], "relaxed_in": "r²SCAN", "starting_structure": "a calculated one from the Materials Project"}, "values": {"host_band_gap_eV": 2.87, "stable_charges": [1, -1], "transition_levels": [{"charges": "+1/-1", "above_valence_band_eV": 0.81, "below_conduction_band_eV": 2.07}]}, "ground_state": {"method": "r²SCAN", "program": "our DFT code", "energy_above_hull_meV_per_atom": 31, "magnetic_order_without_4f_moments": "none"}, "notes_on_the_results": {"notes": ["VASP then ran DD-RSH-CAM on three of the defect's structures and on the perfect cell, with the atoms held. Those are the states that were stable in r²SCAN or might become so, and the hybrid hasn't tested any other charge. The valence-band top is the perfect cell's highest level, moved by r²SCAN's step from its k-point to the true top, and the gap of 2.9 eV is DD-RSH-CAM's by our DFT code. These values leave out spin–orbit coupling, which narrows the ground state's gap by 0.02 eV. The 4f electrons of Er are held in the core, so any band edge, level or trapping that they would bring is left out. DD-RSH-CAM's share of exact exchange falls from 100% at short range to 14% at long range, which is the inverse of the crystal's electronic permittivity, and is half way between at 0.4 Å. In our tests DD-RSH-CAM gives Cu₂O its measured gap, but makes those of CuCl, CuBr and CuI 0.5 to 0.8 eV too wide.", "As the Fermi level rises through the gap, the defect's charge goes from +1 to −1. (+1/−1) lies 0.81 eV above the valence-band top and 2.07 eV below the conduction-band bottom. It takes more than one electron at once (negative U), and there the charge 0 lies 0.29 eV higher.", "Counting from the valence-band top, the study from r²SCAN's energies, in HSE06's gap of 2.5 eV, has (+1/−1) at 0.40 eV. That puts (+1/−1) 2.08 eV below HSE06's conduction-band bottom.", "At a charge of −1, its 3 nearest S (at first 2.21 Å away) move about 0.05 Å inwards. At a charge of +1, its 3 nearest S (at first 2.21 Å away) move by up to 0.3 Å outwards and 0.9 Å inwards, and two S have formed a bond of 2.11 Å."], "on_the_method": {"known_error": "This sort of defect wasn't checked systematically, but donors' levels deeper than 0.1 eV were 0.4 eV from measured ones on average, and anion vacancies' 0.2 eV."}}, "run_times": {"this_property": ["Our DFT code, r²SCAN DFPT permittivity and Born charges with their ground state (24 atoms, 45 k-points, 288-point k-mesh for the field's response in a reduced basis): 13 min on 16 vCPUs (Intel Xeon).", "Our DFT code, RPA@r²SCAN dielectric matrix at one q-point with its ground state (24 atoms, 2 k-points, 2,090 empty bands, 100 eV screening cutoff): 2.5 min on 16 vCPUs (Intel Xeon).", "Our DFT code, DD-RSH-CAM single point (24 atoms, 36 k-points): 3.7 min on 16 vCPUs (AMD EPYC).", "Our DFT code, DD-RSH-CAM's screened stand-in single point with band energies (24 atoms, 36 k-points, bands at 2 k-points): 10 min on 16 vCPUs (Intel Xeon).", "Our DFT code, r²SCAN single point (24 atoms, 36 k-points): 29 s on 4 vCPUs (Intel Xeon).", "Our DFT code, HSE06 single point with band energies (24 atoms, 36 k-points, bands at 2 k-points): 4.6 min on 16 vCPUs (AMD EPYC).", "Our DFT code, r²SCAN single point with band energies (24 atoms, 45 k-points, bands at 4 k-points): 57 s on 4 vCPUs (Intel Xeon).", "Our DFT code, r²SCAN DFPT Γ-point phonons, permittivity and Born charges with their ground state (24 atoms, 45 k-points, 288-point k-mesh for the field's response in a reduced basis): 19 min on 16 vCPUs (AMD EPYC).", "pydefect, finite-size charge corrections, 18 runs: 2 to 3 s each on 4 vCPUs (AMD EPYC), summing to 41 s.", "Its runs, timed or not, include those on the perfect crystal, and the semilocal search for the defect's structures."]}}